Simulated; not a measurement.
{"formula": "BaSrInGa", "space_group": "F-43m", "property": "relaxed structure and formation energy", "method": {"name": "r²SCAN", "program": "dft", "known_error": "On alloys and other crystals with few anions or none in our tests, it missed measured formation enthalpies by 0.05 eV per atom and volumes by 1.5% on average. Its competing phases and elements may have used any of our builds. Put on one zero, their energies agreed within 0.13 meV per atom in nine of ten, but about one magnetic run in fifty ended in another state."}, "notes": ["A learned potential took the relaxation's first steps, and DFT finished it. No distortion of lower symmetry was looked for, except any that an order of spins or orbitals brings, so the crystal may be unstable against one.", "The hull is built from a list of measured and predicted phases of these elements, in the same method. Most of those were relaxed by a learned potential and then loosely by DFT, which in a few left the potential's cell as it was.", "Our list of phases has no other structure of this formula, so none was compared.", "r²SCAN can give a metal moments that are too large, or that the real one lacks, and can choose the wrong order."], "caution": "Some of these results are doubtful; see the notes after them.", "structure": {"cell": {"a": 8.211}, "sites": [["Ba", "4a", 0, 0, 0], ["Sr", "4b", 0.5, 0.5, 0.5], ["In", "4c", 0.25, 0.25, 0.25], ["Ga", "4d", 0.75, 0.75, 0.75]], "relaxed_in": "r²SCAN", "before_relaxation": {"source": "a calculated one from the Alexandria database", "space_group": "F-43m", "cell": {"a": 8.216}, "sites": [["Ba", "4a", 0, 0, 0], ["Sr", "4b", 0.5, 0.5, 0.5], ["In", "4c", 0.25, 0.25, 0.25], ["Ga", "4d", 0.75, 0.75, 0.75]]}}, "values": {"formation_energy_eV_per_atom": -0.438, "energy_above_hull_meV_per_atom": 102, "cohesive_energy_eV_per_atom": 2.71, "band_gap_eV": 0.0, "states_at_fermi_level_per_eV_per_atom": 0.06, "unenhanced_sommerfeld_coefficient_mJ_per_K2_per_mol_of_atoms": 0.15, "density_g_per_cm3": 4.91, "volume_Å3_per_atom": 34.59, "magnetic_order": "ferrimagnetic", "kind_of_order_is_decided_in_this_method": null, "net_moment_μB_per_formula_unit": 0.0, "dimensions_of_bonding": 3, "is_polar": false, "nearest_neighbours_Å": {"Ba–In": 3.56, "Sr–Ga": 3.56, "Sr–In": 3.56}, "neighbours": {"Ba": "4 In at 3.56 Å, 4 Ga at 3.56 Å and 6 Sr at 4.11 Å", "Sr": "4 In at 3.56 Å, 4 Ga at 3.56 Å and 6 Ba at 4.11 Å", "In": "4 Sr at 3.56 Å and 4 Ba at 3.56 Å", "Ga": "4 Sr at 3.56 Å and 4 Ba at 3.56 Å"}, "lowest_mixture_of_other_formulas": [{"formula": "BaIn", "space_group": "Cmcm", "share_of_atoms": 0.5, "formation_energy_eV_per_atom": -0.579, "structure_is_from": "the Materials Project"}, {"formula": "Sr8Ga7", "space_group": "P2_13", "share_of_atoms": 0.417, "formation_energy_eV_per_atom": -0.481, "structure_is_from": "the Materials Project"}, {"formula": "SrGa2", "space_group": "P6/mmm", "share_of_atoms": 0.083, "formation_energy_eV_per_atom": -0.602, "structure_is_from": "the Materials Project"}], "energy_above_that_mixture_meV_per_atom": 102}, "notes_on_the_results": {"notes": ["The states at the Fermi level are averaged over about 0.1 eV. Its bands overlap so little that this average may be what gives it most of them, so they and the Sommerfeld coefficient are only rough.", "The formation energy is relative to bcc Ba, fcc Sr (ferromagnetic in r²SCAN, unlike the real metal; the moments lower that metal by about 8 meV per Sr atom), tetragonal In and α-Ga.", "It has no gap, as the valence and conduction bands overlap, by at least 0.07 eV."]}, "run_times": {"relaxation_and_ground_state": ["The learned potential PET-MAD, first guess at the structure, which DFT may not use (4 atoms): 10 s on 4 vCPUs (AMD EPYC).", "r²SCAN single point, 5 runs: from 5 s (4 atoms, 6×6×6 k-mesh, light settings) to 22 s (8 atoms, 108 k-points, spin-polarised, light settings) on 4 vCPUs (Intel Xeon), summing to 53 s.", "r²SCAN relaxation, 2 runs (4 atoms): 9 s (7×7×7 k-mesh, 4 steps) and 17 s (12×12×12 k-mesh, 3 steps) on 4 vCPUs (Intel Xeon).", "r²SCAN single point, 2 runs (4 atoms, 6×6×6 k-mesh, spin-polarised, light settings): 17 to 50 s each on 4 vCPUs (Intel Xeon).", "r²SCAN single point, 4 runs (4 atoms, spin-polarised): from 8 s (6×6×6 k-mesh, light settings) to 32 s (4×4×4 k-mesh) on 4 vCPUs (Intel Xeon), summing to 67 s.", "r²SCAN relaxation, 5 runs (4 atoms): from 16 s (7×7×7 k-mesh, spin-polarised, 4 steps) to 43 s (7×7×7 k-mesh, 3 steps) on 4 vCPUs (Intel Xeon), summing to 2.0 min.", "r²SCAN relaxation, 2 runs (4 atoms, 5×5×5 k-mesh, spin-polarised, 4 steps): 48 to 99 s each on 4 vCPUs (Intel Xeon).", "r²SCAN single point with band energies, 7 runs (4 atoms, 7×7×7 k-mesh, spin-polarised): from 12 s (bands at 18 k-points) to 2.8 min (bands at 203 k-points) on 4 vCPUs (Intel Xeon), summing to 4.5 min.", "Together these used 51 vCPU-minutes."]}}